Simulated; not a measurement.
{"formula": "N2TeSe2", "space_group": "C2/m", "property": "infrared spectrum", "method": {"name": "r²SCAN+rVV10, from the harmonic vibrations at Γ and the Born charges, with the response to a field in r²SCAN", "program": "dft", "known_error": "In our tests of r²SCAN on 200 measured infrared and Raman lines of 41 crystals, half of the frequencies were within 1.6% and nine in ten within 7%, soft ones worst, but no intensity was compared with a measurement."}, "notes": ["By symmetry, the optical modes are 4Ag + 2Bg, seen in Raman spectra alone; and 2Au + 4Bu, seen in infrared spectra alone.", "Only a few kinds of bond are examined in naming a mode's motion, so it may also stretch others.", "The lines are at their harmonic, transverse frequencies. Stability away from Γ wasn't calculated. Intensities are areas, averaged over directions and for a mole of the formula as it's written. A relative one has the largest as 100, and is null where symmetry forbids the line. Brackets give the direction of the field that is absorbed. Only the main shares of the kinetic energy are given.", "The values leave out spin–orbit coupling.", "The remaining notes are on the crystal's structure and ground state.", "Without spin–orbit coupling, a narrow gap in r²SCAN+rVV10 of a compound of Sb, Te, Hg or Tl can be too wide as well as too narrow.", "With spin–orbit coupling a gap in r²SCAN+rVV10 is usually too narrow, so it needn't be nearer the real one than the gap without."], "caution": "Some of these results are doubtful; see the notes after them.", "structure": {"cell": {"a": 6.804, "b": 3.933, "c": 10.705, "beta": 115.6}, "sites": [["N", "4i", 0.4481, 0.5, 0.5273], ["Te", "2a", 0, 0, 0], ["Se", "4i", 0.4502, 0, 0.1717]], "relaxed_in": "r²SCAN+rVV10", "starting_structure": "a calculated one from the Alexandria database"}, "values": {"infrared_active_lines": 6, "strongest_line_cm-1": 77, "its_intensity_km_per_mol": 1024, "total_intensity_km_per_mol": 2293, "highest_polar_longitudinal_frequency_cm-1": 229, "lines": [{"frequency_cm-1": 24, "symmetry": "Bu (⊥ b)", "relative_intensity": 0, "raman_active": false, "kinetic_energy": "N 91%", "motion": "shifts N₂ groups"}, {"frequency_cm-1": 42, "symmetry": "Au (∥ b)", "relative_intensity": 11, "raman_active": false, "kinetic_energy": "N 83%, Te 17%", "motion": "shifts N₂ groups"}, {"frequency_cm-1": 70, "symmetry": "Bu (⊥ b)", "relative_intensity": 97, "raman_active": false, "kinetic_energy": "Te 47%, Se 40%", "motion": "stretches Te–Se"}, {"frequency_cm-1": 77, "symmetry": "Bu (⊥ b)", "relative_intensity": 15, "raman_active": false, "kinetic_energy": "N 79%", "motion": "shifts N₂ groups"}, {"frequency_cm-1": 77, "symmetry": "Au (∥ b)", "relative_intensity": 100, "raman_active": false, "kinetic_energy": "Se 50%, Te 43%", "motion": "stretches Te–Se"}, {"frequency_cm-1": 110, "symmetry": "Ag", "relative_intensity": null, "raman_active": true, "kinetic_energy": "N 99%", "motion": "turns N₂ groups"}, {"frequency_cm-1": 118, "symmetry": "Bg", "relative_intensity": null, "raman_active": true, "kinetic_energy": "N 99%", "motion": "turns N₂ groups"}, {"frequency_cm-1": 140, "symmetry": "Ag", "relative_intensity": null, "raman_active": true, "kinetic_energy": "Se 100%", "motion": "stretches Te–Se"}, {"frequency_cm-1": 141, "symmetry": "Bg", "relative_intensity": null, "raman_active": true, "kinetic_energy": "Se 99%"}, {"frequency_cm-1": 169, "symmetry": "Ag", "relative_intensity": null, "raman_active": true, "kinetic_energy": "Se 99%", "motion": "stretches Te–Se"}, {"frequency_cm-1": 228, "symmetry": "Bu (⊥ b)", "relative_intensity": 0, "raman_active": false, "kinetic_energy": "Te 55%, Se 45%", "motion": "stretches Te–Se"}, {"frequency_cm-1": 2397, "symmetry": "Ag", "relative_intensity": null, "raman_active": true, "kinetic_energy": "N 100%", "motion": "stretches N–N"}]}, "ground_state": {"method": "r²SCAN+rVV10", "program": "dft", "energy_above_hull_meV_per_atom": 33, "magnetic_order": "none"}, "notes_on_the_results": {"notes": ["The second strongest line, at 70 cm⁻¹, is 97% as strong as the strongest, so a small error could make them change places.", "The Born charges, as means over directions and each element's atoms, are −0.03 for N, 6.28 for Te and −3.11 for Se. A line's dipole needn't follow from the mean Born charges, since their principal values run from 0.59 to 9.14 for Te and from −4.57 to −0.26 for Se.", "The lowest vibration at Γ, at 24 cm⁻¹, is too near zero to tell whether the crystal would distort.", "The remaining notes are on the crystal's structure and ground state.", "The crystal's relaxation moved far from the starting structure."]}, "run_times": {"this_property": ["r²SCAN+rVV10 finite-difference Γ-point phonons with their ground state, 2 runs (5 atoms): 74 s (192 k-points) and 2.3 min (672 k-points) on 16 vCPUs (Intel Xeon).", "r²SCAN DFPT permittivity and Born charges with their ground state (5 atoms, 192 k-points, 400-point k-mesh for the density and further k-points of its own for the field's response): 53 s on 16 vCPUs (AMD EPYC).", "Together these used 71 vCPU-minutes."]}}